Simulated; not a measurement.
{"formula": "RbCuAsSe3", "space_group": "P2_1/m", "property": "band gap", "method": {"name": "HSE06, without phonons or spin–orbit coupling", "program": "dft", "known_error": "In our tests HSE06 closed several narrow gaps, of up to 0.3 eV, and an optical one of 0.75 eV. A zero can also be false where the real crystal has a lower symmetry."}, "notes": ["The calculation keeps the crystal's symmetry, so it could miss a gap that needs orbitals or charges to order, or atoms to pair."], "values": {"band_gap_eV": 0.0}, "structure": {"cell": {"a": 9.173, "b": 3.848, "c": 9.513, "beta": 112.25}, "sites": [["Rb", "2e", 0.2111, 0.25, 0.2507], ["Cu", "2e", 0.0693, 0.25, 0.5883], ["As", "2e", 0.6672, 0.25, 0.13], ["Se", "2e", 0.1309, 0.25, 0.8631], ["Se", "2e", 0.5289, 0.25, 0.845], ["Se", "2e", 0.7887, 0.25, 0.4501]], "relaxed_in": "r²SCAN+rVV10", "starting_structure": "a calculated one from the Alexandria database"}, "ground_state": {"method": "r²SCAN+rVV10", "program": "dft", "energy_above_hull_meV_per_atom": 66, "band_gap_eV": 0.0, "magnetic_order": "none"}, "run_times": {"this_property": ["HSE06 single point with band energies (12 atoms, 63 k-points, bands at 11 k-points): 75 s on 16 vCPUs (Intel Xeon).", "HSE06 single point (12 atoms, 63 k-points): 33 s on 16 vCPUs (Intel Xeon).", "Together these used 29 vCPU-minutes."]}}